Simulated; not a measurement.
{"formula": "Cs4CuAgAs2", "space_group": "C2/m", "property": "electric field gradients and quadrupole couplings", "method": {"name": "r²SCAN+rVV10", "program": "dft", "known_error": "In our tests on 74 crystals, 83 quadrupole couplings of various elements lay typically 10% from the measured ones, and within 25% four times in five, though small ones can be far off."}, "notes": ["The gradients are for atoms at rest. Vzz is the tensor's principal value of largest size. A coupling is the size of eQVzz/h, for the isotope's tabulated quadrupole moment Q (Stone, IAEA, INDC(NDS)-0833, 2021).", "The remaining notes are on the crystal's structure and ground state.", "The gap in r²SCAN+rVV10 is typically 20 to 30% too narrow, by our tests."], "values": {"sites": {"Cs": {"Vzz_1e21_V_per_m2": -6.84, "asymmetry": 0.16, "isotope": "133Cs", "quadrupole_coupling_size_MHz": 0.567, "highest_NQR_line_MHz": 0.121}, "Cu": {"Vzz_1e21_V_per_m2": -8.92, "asymmetry": 0.12, "Vzz_axis": "towards a neighbouring As", "isotope": "63Cu", "quadrupole_coupling_size_MHz": 47.4, "highest_NQR_line_MHz": 23.8}, "Ag": {"Vzz_1e21_V_per_m2": -22.3, "asymmetry": 0.04}, "As": {"Vzz_1e21_V_per_m2": 6.31, "asymmetry": 0.41, "isotope": "75As", "quadrupole_coupling_size_MHz": 47.5, "highest_NQR_line_MHz": 24.4}}}, "structure": {"cell": {"a": 7.855, "b": 11.091, "c": 6.358, "beta": 91.26}, "sites": [["Cs", "8j", 0.1497, 0.3306, 0.251], ["Cu", "2a", 0, 0, 0], ["Ag", "2c", 0, 0, 0.5], ["As", "4i", 0.2325, 0, 0.2322]], "relaxed_in": "r²SCAN+rVV10", "starting_structure": "a calculated one from the Open Quantum Materials Database"}, "ground_state": {"method": "r²SCAN+rVV10", "program": "dft", "energy_above_hull_meV_per_atom": 2, "magnetic_order": "none"}, "notes_on_the_results": {"notes": ["By Löwdin's projections, Cu's d orbitals hold 9.77 electrons, and dxy + dx²−y² − (dxz + dyz)/2 − dz² is +0.13, with z along the axis of Vzz. These counts move charge from anions to cations, so they compare only between sites with like neighbours, and to about 0.03 electron. A positive imbalance makes Vzz more positive, but uneven p orbitals, which aren't counted, often outweigh it."]}, "run_times": {"this_property": ["r²SCAN+rVV10 single point with electric field gradients (8 atoms, 144 k-points): 37 s on 4 vCPUs (Intel Xeon).", "r²SCAN+rVV10 single point (8 atoms, 144 k-points): 44 s on 4 vCPUs (Intel Xeon).", "Together these used 5.4 vCPU-minutes."]}}